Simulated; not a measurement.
{"formula": "Ge3AsP2", "space_group": "C2/m", "property": "band gap under pressure", "method": {"name": "r²SCAN+rVV10, from cells of slightly less and more volume with the shape and atoms relaxed, at 0 K", "program": "dft", "known_error": "In our tests of r²SCAN on nine mostly stiff crystals without moments, the gap's dE/d ln V was on average 1.0 eV from the measured one and its dE/dP 7 meV per GPa, though a soft crystal's error per GPa can be many times that."}, "notes": ["Its molecules, chains or layers are only weakly bound to one another, so the modulus, and any slope per GPa, is rough."], "caution": "Some of these results are doubtful; see the notes after them.", "values": {"gap_slope_with_pressure_meV_per_GPa": null, "gap_slope_with_log_volume_eV": null, "least_direct_gap_slope_with_log_volume_eV": 5.31, "hydrostatic_bulk_modulus_GPa": 20.3}, "structure": {"cell": {"a": 15.775, "b": 3.68, "c": 9.45, "beta": 103.79}, "sites": [["Ge", "4i", 0.069, 0, 0.0923], ["Ge", "4i", 0.2524, 0, 0.7077], ["Ge", "4i", 0.3708, 0, 0.5801], ["As", "4i", 0.3407, 0, 0.958], ["P", "4i", 0.0393, 0, 0.3271], ["P", "4i", 0.3435, 0, 0.3259]], "relaxed_in": "r²SCAN+rVV10", "starting_structure": "a calculated one from the Open Quantum Materials Database"}, "ground_state": {"method": "r²SCAN+rVV10", "program": "dft", "energy_above_hull_meV_per_atom": 4, "band_gap_eV": 0.73, "magnetic_order": "none"}, "notes_on_the_results": {"notes": ["With 2% less and more volume (steps of 0.02 in ln V), and the shape and atoms relaxed, the pressure changes by +0.45 and −0.36 GPa, which is a bulk modulus of 20.3 GPa. Each 1% of volume changes a by 0.74%, b by 0.02% and c by 0.47%, and the angles too.", "The r²SCAN+rVV10 gap changes by −77 meV when squeezed and by +97 meV when stretched. Those make no single slope. The squeezed side alone gives a dE/d ln V of 3.87 eV and the stretched side 4.84, and neither counts as a result.", "The least direct gap changes by −108 meV when squeezed and by +104 meV when stretched, so its dE/d ln V is 5.31 eV and its dE/dP is −262.2 meV per GPa.", "The remaining notes are on the crystal's structure and ground state.", "At its size, the gap in r²SCAN+rVV10 is typically 20 to 40% too narrow, by our tests, and can be under half the real one."]}, "run_times": {"this_property": ["r²SCAN+rVV10 relaxation in a fixed cell, 9 runs (12 atoms, 150 k-points): from 12 s (4 steps) to 22 s (6 steps) on 16 vCPUs (AMD EPYC), summing to 2.4 min.", "r²SCAN+rVV10 single point with band energies, 3 runs (12 atoms, bands at 61 k-points): from 9 s (108 k-points) to 11 s (96 k-points) on 16 vCPUs (AMD EPYC), summing to 30 s.", "Together these used 46 vCPU-minutes."]}}